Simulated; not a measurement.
{"formula": "In5I5Br", "space_group": "C2/m", "property": "orbital make-up of the electronic states", "method": {"name": "r²SCAN+rVV10, with Löwdin's projections of the states", "program": "our DFT code", "known_error": "In our tests on 61 crystals, our DFT code and VASP agreed within 0.05 eV on a centre and 1 point on a share nine times in ten, but another choice of orbitals often changes a share by 10 to 60% of itself, and typically moves a centre by 0.1 eV, or by 0.3 for an early metal's d and 0.7 for a metal's p."}, "notes": ["Our DFT code projects the states on free atoms' orbitals, made orthogonal by Löwdin's method, and our own script averages over energy, so counts and shares are approximate.", "A shell's centre is the mean energy of the middle 80% of its filled states, over all its element's atoms, and its marks are the means around their 10% and 90% points. Its count includes its share of the bonds, so a formally empty shell has one too.", "Energies are from the Fermi level, and states are counted down to −17 eV. A shell may have gaps between its marks, so its centre is a mean and needn't be a level. Weight in a distant band can pull a mark far out, and the centre too.", "Densities of states are of both spins, and are converged to about 5%, except beside narrow peaks and in dips. Those at the Fermi level are averaged over about 0.1 eV, so beside a steep edge they take in its tail.", "The rest of the states lies in shells that aren't named, such as most elements' outer s, or in no orbital, as between the atoms.", "These states are calculated without spin–orbit coupling, which would split Br 4p, I 5p and In 5p."], "structure": {"cell": {"a": 14.831, "b": 6.526, "c": 9.364, "beta": 108.29}, "sites": [["In", "2a", 0, 0, 0], ["In", "4i", 0.3415, 0, 0.6695], ["In", "4i", 0.3425, 0, 0.1739], ["I", "2d", 0, 0.5, 0.5], ["I", "4i", 0.1689, 0, 0.8299], ["I", "4i", 0.1714, 0, 0.34], ["Br", "2b", 0, 0.5, 0]], "relaxed_in": "r²SCAN+rVV10", "starting_structure": "a calculated one from the Alexandria database"}, "values": {"filled_shells": {"In 5s": {"electrons_per_atom": 1.8, "centre_eV": -3.4, "lower_mark_eV": -5.6, "upper_mark_eV": -0.5}, "In 5p": {"electrons_per_atom": 1.1, "centre_eV": null, "lower_mark_eV": null, "upper_mark_eV": -1.4}, "I 5p": {"electrons_per_atom": 5.2, "centre_eV": -2.81, "lower_mark_eV": -4.8, "upper_mark_eV": -1.2}, "Br 4p": {"electrons_per_atom": 5.3, "centre_eV": -3.52, "lower_mark_eV": -5.2, "upper_mark_eV": -1.9}}, "states_at_the_fermi_level_per_eV_per_atom": 0.26, "mean_states_per_eV_per_atom_in_ranges_from_the_fermi_level": {"−1.5 to 0 eV": 0.46, "−0.3 to 0 eV": 0.34, "0 to 0.3 eV": 0.24, "0 to 1.5 eV": 0.061}, "shares_at_the_fermi_level_percent": {"In 5s": 45, "I 5p": 40, "In 5p": 9, "Br 4p": 4, "the rest": 2}, "states_at_the_fermi_level_per_eV_per_atom_of_its_element": {"In 5s": 0.26, "In 5p": 0.05, "I 5p": 0.23, "Br 4p": 0.11}}, "ground_state": {"method": "r²SCAN+rVV10", "program": "our DFT code", "energy_above_hull_meV_per_atom": 90, "magnetic_order": "none"}, "notes_on_the_results": {"notes": ["Part of In 5p lies far down, among the s bands, which pull its lower mark down to −13.1 eV, and can pull its centre too, which comes out at −4.63 eV, so neither is given as a value.", "Within 1.5 eV of the Fermi level the density of states, per eV and atom and averaged over about 0.1 eV, is highest (0.64) at −0.60 eV. It stays above half of that from −1.38 to −0.12 eV. Unaveraged, it is under 0.002, as in a gap or a very light band, from about +0.67 to +1.52 eV.", "The remaining notes are on the crystal's structure and ground state.", "The ground state's Fermi level lies about 0.7 eV below a gap of about 0.8 eV, with 1 hole between them for every 11 atoms."]}, "run_times": {"this_property": ["Our DFT code, r²SCAN+rVV10 single point with density of states (11 atoms, 144 k-points, 968-point k-mesh for the density of states): 88 s on 16 vCPUs (Intel Xeon)."]}}